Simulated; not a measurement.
{"property": "adsorption energy", "adsorbate": "ZnEt2", "adsorbate_name": "diethylzinc", "adsorbate_formula": "C4H10Zn", "surface": "bare Pt(111)", "series": ["Adsorption of ZnEt2 on the close-packed faces of bare metals, changing the metal"], "definition": "The energy of the slab with one adsorbate, less those of the relaxed clean slab and the free adsorbate, so that a negative one means binding. It has no zero-point, thermal or spin–orbit term.", "method": "Plane-wave PAW DFT, with a dipole correction and Gaussian smearing of 0.2 eV, extrapolated to none. r²SCAN+rVV10 relaxed the slabs at a cutoff of 570 eV with a Γ-centred 3×3 mesh. rev-vdW-DF2 and vdW-DF2 each relaxed the lowest structure and its references again, with no search of its own (so a looser form may be lower in it) and with the slab scaled to its own lattice, at 510 eV (570 for vdW-DF2). The free adsorbate is in a box, at Γ with 0.01 eV of smearing, relaxed from a conformer that the learned potential OrbMol chose. The DFT code's cutoffs are the middle of a smooth edge, and its single points have its search for lower electronic states. The slab's runs have no spin.", "slab": "The slab was cut from the bulk crystal, with 4 atomic layers. The lowest 2 are held at the bulk's places. Its cell has 64 Pt, and one adsorbate on one side, which is 0.94 per nm².", "search": "The learned potential PET-MAD with D3 and another learned potential proposed poses from 240 starts and 48 further moves. DFT took a few steps in 12 trials, and went on to relax 6. The search was for the whole molecule, and didn't look for its reactions, whose products may lie much lower. Starts were put in contact, so a barrier may lie between the gas and a structure here.", "known_errors": "Against 21 measured energies of atoms, CH₃, CO and NO on late transition metals, most at a higher coverage than ours, r²SCAN+rVV10 failed our check. It missed them by 0.55 eV on average (23% of their mean), always binding too strongly, and changes between like cases by 0.14 eV (38%). The other methods' errors in the energies were 20% in rev-vdW-DF2, 8% in vdW-DF2 and 8% in RPBE. For CO and NO alone r²SCAN+rVV10's error was 51%, and it put CO on another site on 4 of 5 metals where it is measured on top. None of those adsorbates had Zn. Against the RPA on its own structures, on Cu, Ru, Mo and TiN, r²SCAN+rVV10 bound molecules more strongly by 0.42 eV on average (44%, in 38 cases), and atoms and radicals by 0.45 eV (12%, in 17). rev-vdW-DF2 did so by 21% and 13%. In 70 random cases, two searches that were at least as thorough as this one differed by over 0.05 eV in five (by up to 1.2 eV, or about 50%), and in a sixth only one of them found a minimum with the molecule whole. So a lower structure is missed in a few per cent or more. In 25 cases, 1.3 to 2 times the area moved the energy by 0.02 eV on average (1%), and 0.19 at most. On ten metallic faces two more held layers moved CO's and O's energies by 0.06 eV on average (2%), and by 0.13 at most.", "notes": ["The energies here count from the unsheared slab, with the crystal's own stacking."], "outcome": "No start stayed whole when DFT relaxed it, even one that began with no bond to the surface, so there is no value for the whole adsorbate. The rest is for the lowest product of those starts or of the same at other sites, which needn't be the lowest that there is.", "energy_of_that_product_eV": {"r²SCAN+rVV10": -3.33, "rev-vdW-DF2": -2.87, "vdW-DF2": -2.33}, "agreement": "The 3 functionals agree on the sign. They span 1.00 eV, or 30% of r²SCAN+rVV10's value.", "in_r²SCAN+rVV10": {"geometry": {"about": "A bond here is a distance within 0.4 Å of the sum of two covalent radii, or 0.3 Å with H.", "binding": "It is split into C2H5Zn (bonded to the surface's Pt) and C2H5 (bonded to the surface's Pt). Within the adsorbate 1 Zn–C bond opened.", "bonds_to_the_surface": {"adsorbate C (which had bonds to 1 C, 2 H and 1 Zn) to surface Pt": {"ang": [2.07], "bond_index_ICOBI": [0.7]}, "adsorbate Zn (which had bonds to 2 C) to surface Pt": {"ang": [2.55, 2.56, 2.58], "bond_index_ICOBI": [0.18, 0.16, 0.14]}}, "height_of_its_lowest_Zn_over_the_outermost_Pt_ang": 2.0, "its_most_changed_bonds_free_and_adsorbed_ang": {"C–C": [[1.534, 1.509], [1.534, 1.526]], "Zn–C": [[1.93, 1.953]]}, "largest_move_in_the_slab_but_for_H_ang": {"Pt": 0.22}, "shortest_distance_to_its_periodic_images_ang": 2.65}, "rVV10's_term_within_the_whole_eV": -0.6, "bader_charges_e": {"net_on_the_adsorbate's_atoms": 0.49, "at_its_closest_bonds_before_and_after": {"adsorbate C (which had bonds to 1 C, 2 H and 1 Zn)": [-0.31, -0.04], "adsorbate Zn (which had bonds to 2 C)": [0.78, 0.71], "surface Pt": [-0.05, 0.07]}}, "dipole_of_the_free_adsorbate_debye": 0.04, "work_function_clean_and_covered_eV": [5.82, 5.12], "d_band_centre_of_the_clean_site_from_the_fermi_level_eV": {"Pt": -2.36}, "other_relaxed_structures": [{"binding": "It is split into C2H5Zn (bonded to the surface's Pt) and C2H5 (bonded to the surface's Pt). Within the adsorbate 1 Zn–C bond opened.", "energy_from_the_same_zero_eV": -3.3}], "structure": {"about": "In Å, from the slab's nearest atom, with z along the outward normal.", "cell_ang": [[11.102, 0.0, 0.0], [-5.551, 9.615, 0.0], [0.0, 0.0, 31.0]], "adsorbate": ["Zn -1.39 4.02 1.80", "C 0.23 -1.30 2.72", "C 0.01 0.04 2.07", "H -0.57 -2.01 2.48", "H 1.19 -1.75 2.43", "H 0.24 -1.18 3.81", "H -0.96 0.48 2.34", "H 0.81 0.75 2.32", "C -2.59 5.66 3.81", "C -1.69 4.43 3.69", "H -3.56 5.50 3.32", "H -2.78 5.90 4.86", "H -2.14 6.54 3.34", "H -0.72 4.58 4.15", "H -2.15 3.54 4.14"], "nearest_atoms_of_the_slab": ["Pt 0.00 0.00 0.00", "Pt -1.39 2.40 -0.17", "Pt 0.02 4.82 -0.18", "Pt -2.80 4.82 -0.20", "Pt 1.39 -2.40 -0.23", "Pt -1.39 -2.41 -0.22", "Pt 1.40 2.41 -0.21", "Pt -2.78 0.01 -0.22", "Pt 2.78 0.01 -0.22", "Pt -1.39 7.23 -0.21", "Pt -4.18 2.40 -0.21"]}}, "as_the_other_functionals_relaxed_it": {"rev-vdW-DF2": {"lattice_longer_by_percent": 0.7, "bond_from_its_C_to_Pt_ang": 2.09}, "vdW-DF2": {"lattice_longer_by_percent": 4.9, "bond_from_its_C_to_Pt_ang": 2.13}}, "orbital_levels_from_the_vacuum_eV": {"about": "An empty level within 1.2 eV of the vacuum is left out.", "r²SCAN+rVV10": {"free_adsorbate": {"highest_filled": -5.64}}}, "runs_below": "They are those on the slab with its adsorbate, and any that ran out of memory. The references' had like inputs, and are left out with their warnings. The first steps were stopped after six on purpose, which the DFT code can call a failure.", "run_times": ["run in the DFT code that needed more memory: 34 s on 8 vCPUs (AMD EPYC).", "relaxations with a learned potential, and not DFT (79 atoms): 15 s on one shared H100.", "search for poses with the learned potential PET-MAD-S 1.6.0 and D3 (79 atoms): 1,560 s on 16 vCPUs (AMD EPYC).", "r²SCAN+rVV10 first steps from several poses in the DFT code, 4 runs (79 atoms): 545 to 2,561 s each on 8 vCPUs (AMD EPYC).", "r²SCAN+rVV10 relaxation, 6 runs (79 atoms): 229 to 4,723 s each on 8 vCPUs (AMD EPYC, Intel Xeon).", "r²SCAN+rVV10 single point, 2 runs (79 atoms): 209 to 791 s each on 16 vCPUs (AMD EPYC).", "rev-vdW-DF2 relaxation (79 atoms): 370 s on 8 vCPUs (AMD EPYC).", "rev-vdW-DF2 single point (79 atoms): 164 s on 16 vCPUs (Intel Xeon).", "vdW-DF2 relaxation (79 atoms): 1,780 s on 8 vCPUs (AMD EPYC).", "vdW-DF2 single point (79 atoms): 89 s on 16 vCPUs (AMD EPYC)."]}